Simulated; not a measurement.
{"formula": "In2O3", "space_group": "Ia-3", "property": "point defect", "of": {"defect": "Cu on In's site", "site": ["In", "8a", 0, 0, 0]}, "method": {"name": "r²SCAN supercell at one k-point, searched from several starting structures in PBEsol, corrected for its size, and set against HSE06's band edges", "program": "VASP 6.6.1, with our DFT code for the band edges and the permittivity, and pydefect 0.10.1 for the correction", "known_error": "Twenty-nine levels of Ti to Cu, nearly all in tetrahedral semiconductors, were 0.2 eV from measured ones on average, but both in gaps of over 3.5 eV were 0.8 too high; formation energies were 0.5 eV off for Schottky and Frenkel pairs, nearly all in halides, and a like calculation of neutral oxygen vacancies was 0.8 eV off. This method failed a later check on 3d metals on a host atom's site, though it would have passed without the cases in Ge. It missed 8 of 35 measured levels, and we allowed at most a fifth. With each missed one put at a band edge, it was off by 19% of the gap on average, and a guess of mid-gap by 23%. That leaves out 10 more, which it hadn't been run for. Of the 19 in hosts other than Ge it missed 1, and was off by 10%, against that guess's 24%."}, "notes": ["Where Cu has a partly filled d or f shell, its levels are less sure, since r²SCAN misplaces such a shell.", "Each charge's spin was chosen at a k-point that splits degenerate levels, and in PBEsol unless another came close there, so a higher one may be the true one. Only the nearest neighbours are listed, so longer bonds may be left out. An element's sites are numbered in the order in which the structure lists them.", "The remaining notes are on the crystal's structure and ground state.", "The gap of an oxide of Zn, Cd, In or tetravalent Sn in r²SCAN is often half the real one."], "caution": "Some of these results are doubtful; see the notes after them.", "values": {"stable_charges": null, "transition_levels": null, "formation_energy_with_fermi_level_at_valence_band_top_eV": null, "formation_energy_with_fermi_level_in_mid_gap_eV": null}, "structure": {"cell": {"a": 10.158}, "sites": [["In", "8a", 0, 0, 0], ["In", "24d", 0.2839, 0, 0.25], ["O", "48e", 0.0954, 0.1402, 0.6321]], "relaxed_in": "r²SCAN", "starting_structure": "a measured one from the Crystallography Open Database"}, "ground_state": {"method": "r²SCAN", "program": "our DFT code", "energy_above_hull_meV_per_atom": 0, "magnetic_order": "none"}, "notes_on_the_results": {"notes": ["Charges from +2 to −4 were calculated, in a supercell of 80 atoms whose images lie 10.2 Å apart. There, at one mean-value k-point, away from Γ, VASP relaxed 70 defect structures with PBEsol, and then, with r²SCAN, the best at each charge that the defect held. A relaxation stops, often at its first step in the second functional, once it is predicted to gain under 4 meV more in the first or 8 meV in the second, and that gain is counted. One that runs out of steps may have up to 50 meV left. The size correction (after Kumagai and Oba) uses a static permittivity of 10.5. Each of two sites of In had its own search through the charges. The numbers here are for the site In1, on which the defect costs least in r²SCAN, to within 0.05 eV, at a charge of 0.", "The band edges are HSE06's, by our DFT code, 2.6 eV apart. Aligned by the mean electrostatic potential, HSE06's valence-band top lies 0.72 eV below r²SCAN's, and its conduction-band bottom 0.21 eV above r²SCAN's, whose gap is 1.66 eV with the supercell's settings. Unless it is said below, a deep level stays put while those edges move, so its depth changes by that edge's shift.", "The defect's levels aren't settled, since at a charge of −2 a run didn't finish or didn't settle.", "The study goes on without counting those runs of the defect, so none of the numbers below is settled. That leaves no calculated state at a charge of −2, though one there may be stable. It may lie far lower, so any formation energy below may be far too high, and any charge beyond those that were calculated is a guess. As the Fermi level rises through the gap, the defect's charge goes from +2 to +1, then 0, then −1. (+2/+1) lies 0.41 eV above the valence-band top and 2.19 eV below the conduction-band bottom. (+1/0) lies 0.77 eV above the valence-band top and 1.82 eV below the conduction-band bottom. (0/−1) lies 2.39 eV above the valence-band top and 0.20 eV below the conduction-band bottom.", "At a charge of −1, with one unpaired electron and 70% of the atoms' spin on one Cu, it has 6 O at 2.04 to 2.25 Å, where In had 6 O at 2.18 Å. At a charge of 0, with two unpaired electrons and 49% of the atoms' spin on one Cu, it has 6 O at 2.06 Å, where In had 6 O at 2.18 Å. At a charge of +1, with one unpaired electron and 45% of the atoms' spin on one Cu, it has 6 O at 1.94 to 2.08 Å, where In had 6 O at 2.18 Å. At a charge of +2, it has 6 O at 1.96 Å, where In had 6 O at 2.18 Å.", "Formation energy, not settled: 1.27 eV with the Fermi level in mid-gap (0.10 eV at the valence-band top and 1.07 eV at the conduction-band bottom), under the conditions of growth that favour the defect most, with chemical potentials, counted from the elements at 0 K, of −0.44 eV for Cu and −2.98 eV for In, in equilibrium with O₂ gas at 1000 K and 1 bar and solid CuO from the Materials Project.", "At a charge of +1 the defect can capture an electron from the conduction-band bottom, which frees 1.82 eV. Its luminescence isn't settled, since its levels aren't, so these numbers are only for information. The atoms then move, by 1.3 amu^½ Å in mass-weighted distance, and give 0.59 eV to phonons, so the emission peaks at 1.24 eV. Of that relaxation, 0.24 eV is the correction for the cell's size, mostly for the ions' polarisation beyond it. The motion and its forces are only those within the cell. By the forces that set off that motion, the phonons' mean energy is 59 meV, and so the Huang–Rhys factor is 9.9. That makes the band 0.44 eV wide at half its height in the cold, and 0.49 eV at 300 K. The two states' parabolas cross 0.65 eV up, which is the classical barrier to capture without light. Any error in HSE06's gap passes into these energies.", "The levels on the other site are only for information, and are from r²SCAN's energies, counted from HSE06's valence-band top. On In2 it costs 0.20 eV more in mid-gap, and has (+2/+1) at 0.64 eV; (+1/0) at 0.89 eV; (0/−1) at 2.05 eV.", "No functional gave this defect settled charges or levels, so there are none to compare.", "Across a series of dopants on In's site in this crystal, r²SCAN and HSE06 mostly agree on the trend of the levels that both give as values. Among 13 dopants, 40 pairs of those levels have the same charges and lie at least 5% of the gap apart in some functional, and both put 38 of these pairs in the same order. That leaves out any level that one of them doesn't settle, on which they may agree less. On whether a dopant can turn positive, negative, both or neither anywhere in the gap, they agree for 12 of the 14 whose stable charges both give. DD-RSH-CAM has too few of those levels to be compared."]}, "run_times": {"this_property": ["Our DFT code, r²SCAN single point (40 atoms, 3×3×3 k-mesh): 7 s on 4 vCPUs (AMD EPYC).", "Our DFT code, HSE06 single point with band energies (40 atoms, 3×3×3 k-mesh, bands at 4 k-points): 1.7 min on 32 vCPUs (AMD EPYC).", "Our DFT code, r²SCAN single point with band energies (40 atoms, 32 k-points, bands at 4 k-points): 18 s on 4 vCPUs (AMD EPYC).", "Our DFT code, r²SCAN DFPT Γ-point phonons, permittivity and Born charges with their ground state (40 atoms, 3×3×3 k-mesh, further k-points of its own for the field's response): 2.6 min on 16 vCPUs (AMD EPYC).", "pydefect, finite-size charge corrections, 64 runs: 2 to 4 s each on 4 vCPUs (AMD EPYC), summing to 2.7 min.", "Its runs, timed or not, include those on the perfect crystal, and any on an element, but not those behind its hull of competing phases."]}}